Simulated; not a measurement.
{"subject": "A step of wet etching: the Si–C bond of Si(OH)₂F–CH₂SiH₃, attacked in water by HO₂⁻, as an oxidant, with 3 further water molecules", "context": "The cluster is a free molecule that stands for one site of SiC or SiCO, with no lattice to hold it. The etchant is met in the SC-1 clean. Clusters and etchants are crossed systematically, so this needn't be a workable etch, and one step's rate isn't a film's etch rate.", "cluster_smiles": "O[Si:1](O)(F)[CH2:2][SiH3]", "etchant_smiles": "[O-:3][OH:4]", "numbered_atoms": "1 is the centre, 2 leaves it, and 3 or an atom like it attacks, and parts from 4. Protons on N, O, S and halogens are free to move, so the names are of the starting forms.", "total_charge": -1, "method": {"search": "A learned potential (OrbMol-v2), with a correction for the solvent that we fitted to DFT, searched at random for the complexes, intermediates and saddles, with protons passing directly or by way of the other molecules. It kept only paths on which the named etchant breaks the named bond, though a water may bind the centre too, and which leave the cluster's other bonds whole. So an attack by another of the molecules, on another bond or on a capping group may be faster. Most of that search ran on a quicker network that we taught to copy the potential, which then refined the lowest. All structures are closed shells, so no path by way of radicals, or of the solid's own electrons and holes, was searched.", "structures_and_vibrations": "B3LYP-D4 in PySCF, in a C-PCM continuum of water with SMD's radii (but at least 2 Å for metals), then converged the lowest candidates, followed each saddle downhill to both its ends by relaxations in short steps, and gave the vibrations, by differences of its forces. Its basis is def2-SVP on H to F, and def2-TZVP on heavier atoms without the main groups' f functions, with diffuse functions on N, chalcogens and halogens. Every structure, vibration and energy here is from DFT or beyond. ", "energies": "Final energies are single points by PySCF, in the def2-TZVPD basis with density fitting, in SMD's continuum of water at 25 °C, with SMD18's radii for Br and I and at least 2 Å for each metal. Elements past Kr have def2's scalar-relativistic core potentials, and there is no other relativity, no spin–orbit coupling and no counterpoise correction. The second continuum is C-PCM, with 1.2 times the van der Waals radii (1.32 Å for H, and at least 2.4 Å for metals) and no surface tensions. The values in a vacuum are on the same structures. There most ions with two or more negative charges don't bind their last electrons, which only the basis holds in. CCSD(T) is a composite estimate of its basis limit in a vacuum, with ωB97M-V's solvation energy added: Hartree–Fock in quadruple zeta, MP2's correlation extrapolated from triple and quadruple zeta (both by PySCF), and Psi4's DLPNO-CCSD(T) less its local MP2 in triple zeta, with its normal cut-offs, but for a tight one on pairs and looser ones on triples. The bases are jun-cc-pV(n+d)Z for H, B to F and Al to Cl, cc-pwCVnZ for the d block, and aug-cc-pwCVnZ less its highest diffuse shell for the heavier p block, with core potentials from Cu on. The d block's outer cores and the heavier p block's d shells are correlated, and other cores are frozen. On 14 small reactions of ours, the local approximation was 0.014 eV (0.6% of their mean size) from canonical CCSD(T) on average, and at most 0.04 eV (3%), and bound every complex a little too weakly.", "charges_and_bond_orders": "Charges, Wiberg's bond orders (both in intrinsic atomic orbitals) and frontier levels are ωB97M-V's in SMD. Atoms are numbered by their lines in that point's own structure, and angles are in degrees.", "free_energies": "A free energy adds to each method's energy the zero-point and thermal terms of a rigid rotor and harmonic oscillator, with Grimme's free-rotor entropy for soft modes, at 1 mol/L. Each state is the lowest arrangement that was found for it, with no symmetry number or entropy of conformers, so values are for one bond. Changes of conformer and of hydrogen bonds, the moves of protons away from an intermediate's centre or within the reactants' and products' complexes, and a metal's uptake of water are all taken to be fast.", "barriers_and_rates": "The barrier is the largest rise in free energy along the path, from the separate reactants, their complex, or any intermediate that is reached before that rise's top. B3LYP-D4, with estimated thermal terms, judges which minima off the path are so reached. But where such a minimum seemed deep enough to raise the barrier, and its way in lay within about 30 kJ/mol of that top, ωB97M-V at 25 °C settles it for all methods. Every method's barrier is along the path that is lowest by ωB97M-V, which needn't be its own lowest. Rates are Eyring's, with no tunnelling or recrossing. The continuum is that of pure water at 25 °C at every temperature, which is a rough stand-in for a hot or concentrated bath, and its own entropy is counted in the energy. Bringing molecules together costs a gas's entropy here, so a barrier from the separate reactants probably grows too fast with temperature, by roughly 15 kJ/mol in 100 K, and these rates give no reliable activation energy."}, "known_errors": "These calculations missed their check against measurements, in every method. On 31 measured rates of molecules in water, ωB97M-V's barriers are 13 kJ/mol (17%) off on average, which is over a hundredfold in rate. It orders 49 of 53 clearly different pairs of molecules' rates rightly, but its differences are about as far off as the measured ones are large. Against 19 etch rates of Si, Ge and their compounds, each taken as one site's barrier, it's 27 kJ/mol (30%) off, and orders only 16 of 21 clear pairs rightly, so it doesn't predict selectivities. Its 22 activation energies are 30 kJ/mol (51%) too low on average. No molecule tested an oxidation, fluoride's attack on Si, or any bond of Si or Ge but Si–O, and nothing tested HfO₂, ZrO₂, a low-k film or any III–V compound but AlN. In our oxidations by peroxides, ωB97M-V is on average 14 kJ/mol (about 12% of the barrier) above CCSD(T) at 100 highest saddles whose O–O is over 1.7 Å, by up to 49, but on average level with it at 292 shorter ones. So a barrier with a long O–O is probably too high, and its choice between two mechanisms with unlike O–O lengths is unreliable. The products' complex is the lowest oxidised form that was found, which may lie further steps beyond the last saddle. In our own tests, three new searches in place of the one, with an earlier and less thorough way of following them up, moved 102 barriers by 4 kJ/mol (6%) on average, 13 of them by over 10, and by at most 26. Converging and vibrating the structures again in a triple-zeta basis on every atom moved 21 smaller cases' barriers by 1.2 kJ/mol (1.4%) on average, and by at most 4. The forces leave out the grid's response. Adding it, on a finer grid, moved 34 structures' free energies by 0.3 kJ/mol on average (0.4% of a typical barrier), and by at most 3.", "separate_reactants": {"about": "The zero of every level is the cluster alone at 1 mol/L, and the etchant together with its waters at 1 mol/L, each in the continuum. The etchant's waters are arranged as in a further search, for forms with fewer hydrogen bonds, whose softer vibrations lower the free energy. ", "cluster": {"centre": "Si2", "centre's_charge": 1.91, "centre's_neighbours": [{"atoms": "Si2–C5", "group": "CH₂(Si), which leaves", "length_ang": 1.829, "bond_order": 0.81, "charge": -1.15}, {"atoms": "Si2–O1", "group": "OH", "length_ang": 1.635, "bond_order": 0.77, "charge": -0.91, "hydrogen_bonds_accepted": 0, "angle_from_the_leaving_atom": 110}, {"atoms": "Si2–O3", "group": "OH", "length_ang": 1.635, "bond_order": 0.77, "charge": -0.91, "hydrogen_bonds_accepted": 0, "angle_from_the_leaving_atom": 109}, {"atoms": "Si2–F4", "group": "F", "length_ang": 1.624, "bond_order": 0.62, "charge": -0.59, "hydrogen_bonds_accepted": 0, "angle_from_the_leaving_atom": 110}], "highest_filled_eV": -11.272, "lowest_empty_eV": 0.721}, "etchant_with_its_waters": {"molecules": "HO₂⁻ + 3 H₂O", "highest_filled_eV": -8.871, "imaginary_modes_counted_as_real_per_cm": ["54i"]}}, "mechanism": "oxidation in several steps", "lowest_path_found": [{"point": "the reactants' complex", "molecules": "Si₂CH₆O₂F⁻ + H₂O₂ + 3 H₂O", "free_energy_at_25_C_kJ_per_mol": {"ωB97M-V": -3.8, "PBE0-D3(BJ)": -8.4, "r²SCAN-D4": -10.7, "LC-ωPBE-D3(BJ)": -0.6, "CCSD(T)": -2.9, "ωB97M-V in C-PCM": -10.1}, "energy_without_thermal_terms_by_ωB97M-V_kJ_per_mol": -83.3, "centre": "Si2", "centre's_charge": 1.84, "centre's_neighbours": [{"atoms": "Si2–C5", "group": "CH₂(Si), which leaves", "length_ang": 1.853, "bond_order": 0.76, "charge": -1.14}, {"atoms": "Si2–O1", "group": "OH", "length_ang": 1.653, "bond_order": 0.75, "charge": -0.94, "hydrogen_bonds_accepted": 0, "angle_from_the_leaving_atom": 109}, {"atoms": "Si2–O3", "group": "O", "length_ang": 1.594, "bond_order": 0.93, "charge": -1.03, "hydrogen_bonds_accepted": 3, "angle_from_the_leaving_atom": 116}, {"atoms": "Si2–F4", "group": "F", "length_ang": 1.646, "bond_order": 0.57, "charge": -0.61, "hydrogen_bonds_accepted": 0, "angle_from_the_leaving_atom": 105}]}, {"point": "saddle 1", "what": "Between the two ends of its descents, Si2–O7 forms.", "unstable_mode_per_cm": "96i", "that_mode_mostly_changes": ["Si2–O7"], "free_energy_at_25_C_kJ_per_mol": {"ωB97M-V": 28.2, "PBE0-D3(BJ)": 30.4, "r²SCAN-D4": 21.5, "LC-ωPBE-D3(BJ)": 36.4, "CCSD(T)": 32.6, "ωB97M-V in C-PCM": 20.8}, "energy_without_thermal_terms_by_ωB97M-V_kJ_per_mol": -57.2, "centre": "Si2", "centre's_charge": 1.85, "centre's_neighbours": [{"atoms": "Si2–C5", "group": "CH₂(Si), which leaves", "length_ang": 1.858, "bond_order": 0.75, "charge": -1.13}, {"atoms": "Si2–O1", "group": "OH", "length_ang": 1.65, "bond_order": 0.75, "charge": -0.94, "hydrogen_bonds_accepted": 0, "angle_from_the_leaving_atom": 120}, {"atoms": "Si2–O3", "group": "OH", "length_ang": 1.648, "bond_order": 0.77, "charge": -0.92, "hydrogen_bonds_accepted": 0, "angle_from_the_leaving_atom": 118}, {"atoms": "Si2–F4", "group": "F", "length_ang": 1.661, "bond_order": 0.54, "charge": -0.63, "hydrogen_bonds_accepted": 0, "angle_from_the_leaving_atom": 100}, {"atoms": "Si2–O7", "group": "O(O)", "length_ang": 2.416, "bond_order": 0.19, "charge": -0.54, "hydrogen_bonds_accepted": 2, "angle_from_the_leaving_atom": 82}]}, {"point": "intermediate 1", "what": "an adduct", "molecules": "Si₂CH₈O₄F⁻ + 3 H₂O", "free_energy_at_25_C_kJ_per_mol": {"ωB97M-V": 4.0, "PBE0-D3(BJ)": 10.0, "r²SCAN-D4": 1.8, "LC-ωPBE-D3(BJ)": 12.0, "CCSD(T)": 6.3, "ωB97M-V in C-PCM": -5.2}, "energy_without_thermal_terms_by_ωB97M-V_kJ_per_mol": -84.7, "centre": "Si2", "centre's_charge": 1.81, "centre's_neighbours": [{"atoms": "Si2–C5", "group": "CH₂(Si), which leaves", "length_ang": 1.884, "bond_order": 0.72, "charge": -1.12}, {"atoms": "Si2–O1", "group": "OH", "length_ang": 1.684, "bond_order": 0.71, "charge": -0.92, "hydrogen_bonds_accepted": 0, "angle_from_the_leaving_atom": 124}, {"atoms": "Si2–O3", "group": "OH", "length_ang": 1.698, "bond_order": 0.66, "charge": -0.88, "hydrogen_bonds_accepted": 1, "angle_from_the_leaving_atom": 119}, {"atoms": "Si2–F4", "group": "F", "length_ang": 1.735, "bond_order": 0.47, "charge": -0.67, "hydrogen_bonds_accepted": 0, "angle_from_the_leaving_atom": 92}, {"atoms": "Si2–O7", "group": "O(O)", "length_ang": 1.831, "bond_order": 0.48, "charge": -0.55, "hydrogen_bonds_accepted": 1, "angle_from_the_leaving_atom": 87}]}, {"point": "saddle 2", "what": "Between the two ends of its descents, C5–O7 forms, Si2–C5 breaks, O7–O8 breaks and H22 moves from O10 to O8.", "unstable_mode_per_cm": "529i", "that_mode_mostly_changes": ["O7–O8", "C5–O7"], "free_energy_at_25_C_kJ_per_mol": {"ωB97M-V": 123.8, "PBE0-D3(BJ)": 105.5, "r²SCAN-D4": 58.6, "LC-ωPBE-D3(BJ)": 158.8, "CCSD(T)": 99.5, "ωB97M-V in C-PCM": 120.3}, "energy_without_thermal_terms_by_ωB97M-V_kJ_per_mol": 43.7, "centre": "Si2", "centre's_charge": 1.88, "centre's_neighbours": [{"atoms": "Si2–C5", "group": "CH₂(Si), which leaves", "length_ang": 2.132, "bond_order": 0.38, "charge": -0.95}, {"atoms": "Si2–O1", "group": "OH", "length_ang": 1.653, "bond_order": 0.73, "charge": -0.95, "hydrogen_bonds_accepted": 0, "angle_from_the_leaving_atom": 94}, {"atoms": "Si2–O3", "group": "OH", "length_ang": 1.67, "bond_order": 0.71, "charge": -0.92, "hydrogen_bonds_accepted": 0, "angle_from_the_leaving_atom": 89}, {"atoms": "Si2–F4", "group": "F", "length_ang": 1.692, "bond_order": 0.52, "charge": -0.6, "hydrogen_bonds_accepted": 1, "angle_from_the_leaving_atom": 165}, {"atoms": "Si2–O7", "group": "O(O)", "length_ang": 1.661, "bond_order": 0.68, "charge": -0.57, "hydrogen_bonds_accepted": 0, "angle_from_the_leaving_atom": 69}], "other_changing_bonds": [{"atoms": "C5–O7", "length_ang": 2.175, "bond_order": 0.33}, {"atoms": "O7–O8", "length_ang": 1.814, "bond_order": 0.58}]}, {"point": "the products' complex", "molecules": "Si₂CH₆O₃F⁻ + 4 H₂O", "free_energy_at_25_C_kJ_per_mol": {"ωB97M-V": -309.6, "PBE0-D3(BJ)": -306.8, "r²SCAN-D4": -311.4, "LC-ωPBE-D3(BJ)": -302.4, "CCSD(T)": -314.1, "ωB97M-V in C-PCM": -315.4}, "energy_without_thermal_terms_by_ωB97M-V_kJ_per_mol": -394.8, "centre": "Si2", "centre's_charge": 1.92, "centre's_neighbours": [{"atoms": "Si2–C5", "group": "CH₂(O)(Si), which leaves", "length_ang": 2.734, "bond_order": 0, "charge": -0.43}, {"atoms": "Si2–O1", "group": "OH", "length_ang": 1.642, "bond_order": 0.74, "charge": -0.95, "hydrogen_bonds_accepted": 0}, {"atoms": "Si2–O3", "group": "O", "length_ang": 1.575, "bond_order": 1.0, "charge": -1.1, "hydrogen_bonds_accepted": 2}, {"atoms": "Si2–F4", "group": "F", "length_ang": 1.633, "bond_order": 0.58, "charge": -0.61, "hydrogen_bonds_accepted": 0}, {"atoms": "Si2–O7", "group": "O(C)", "length_ang": 1.652, "bond_order": 0.68, "charge": -0.77, "hydrogen_bonds_accepted": 0}], "imaginary_modes_counted_as_real_per_cm": ["34i"]}], "barrier": {"at_25_C_kJ_per_mol": {"ωB97M-V": 127.6, "PBE0-D3(BJ)": 113.8, "r²SCAN-D4": 69.3, "LC-ωPBE-D3(BJ)": 159.4, "CCSD(T)": 102.4, "ωB97M-V in C-PCM": 130.4}, "range_over_the_methods_kJ_per_mol": 90.1, "that_range_as_percent_of_ωB97M-V's_barrier": 71, "by_ωB97M-V_it_runs": "from the reactants' complex to saddle 2", "its_parts_by_ωB97M-V_kJ_per_mol": {"energy_in_a_vacuum": 123.9, "the_continuum": 3.2, "zero_point_energy": -4.9, "thermal_enthalpy": -2.0, "minus_T_times_entropy": 7.5}, "the_same_rise_by_the_structures'_B3LYP-D4_kJ_per_mol": 115.4}, "rates": [{"celsius": 25, "barrier_by_ωB97M-V_kJ_per_mol": 127.6, "log10_of_the_rate_per_second_with_1_mol_per_L_of_etchant": {"ωB97M-V": -9.6, "PBE0-D3(BJ)": -7.1, "r²SCAN-D4": 0.6, "LC-ωPBE-D3(BJ)": -15.1, "CCSD(T)": -5.1, "ωB97M-V in C-PCM": -10.0}, "log10_of_the_dilute_rate_constant_from_the_separate_reactants_by_ωB97M-V_L_per_mol_s": -8.9}, {"celsius": 80, "barrier_by_ωB97M-V_kJ_per_mol": 136.2, "log10_of_the_rate_per_second_with_1_mol_per_L_of_etchant": {"ωB97M-V": -7.3, "PBE0-D3(BJ)": -4.6, "r²SCAN-D4": 2.4, "LC-ωPBE-D3(BJ)": -12.5, "CCSD(T)": -3.7, "ωB97M-V in C-PCM": -6.8}}], "net_reaction": {"about": "That bond's reaction with the neutral reagent, between separate molecules in the continuum with no explicit water, each at 1 mol/L but for water, which is pure. The path's own products may differ from these, as by taking up water. Against eight measured equilibria, ωB97M-V's net reactions are 28 kJ/mol (109%) too favourable for the four in which HF replaces a borate's OH, and 6 (47%) off on average for the rest.", "smiles": "OO + O[Si](O)(F)C[SiH3] >> O + O[Si](O)(F)OC[SiH3]", "free_energy_at_25_C_kJ_per_mol": {"ωB97M-V": -299.1, "PBE0-D3(BJ)": -292.4, "r²SCAN-D4": -296.7, "LC-ωPBE-D3(BJ)": -296.1, "CCSD(T)": -308.5, "ωB97M-V in C-PCM": -300.7}, "energy_without_thermal_terms_by_ωB97M-V_kJ_per_mol": -317.2}, "starts_in_the_search": 6414, "series": ["Si–CH₂SiH₃, with OH or F on the centre, in which what changes is the number of F groups on the centre", "Si(OH)₂F–CH₂SiH₃ with each etchant"], "structures_ang": {"the separate cluster": ["O 1.239 -0.969 -1.337", "Si 0.697 -0.942 0.206", "O -0.572 -1.939 0.470", "F 1.916 -1.478 1.137", "C 0.239 0.766 0.675", "Si -1.131 1.597 -0.307", "H 1.563 -1.793 -1.733", "H -0.510 -2.887 0.274", "H -0.060 0.757 1.738", "H 1.142 1.397 0.601", "H -0.752 1.716 -1.737", "H -1.381 2.959 0.229", "H -2.391 0.817 -0.216"], "the reactants' complex": ["O -0.506 1.989 -1.148", "Si -0.072 0.400 -1.011", "O -0.271 -0.150 0.471", "F 1.534 0.369 -1.371", "C -0.895 -0.561 -2.365", "Si -0.342 -2.328 -2.637", "O -0.497 2.831 1.499", "O -1.134 1.687 2.112", "O 1.988 2.376 2.364", "O 1.907 -0.311 1.964", "O -1.930 -2.127 1.133", "H 0.451 2.749 1.816", "H -0.844 0.929 1.500", "H -0.757 -0.015 -3.316", "H -1.981 -0.570 -2.161", "H -1.117 -2.960 -3.737", "H 1.098 -2.388 -3.003", "H -0.537 -3.153 -1.415", "H -0.513 2.465 -0.284", "H 2.670 2.735 1.775", "H 2.032 1.390 2.244", "H 1.074 -0.314 1.404", "H 1.673 -0.784 2.776", "H -1.725 -2.860 0.535", "H -1.305 -1.399 0.855"], "saddle 1": ["O 0.780 -0.075 2.297", "Si 1.026 -1.261 1.178", "O 0.127 -2.635 1.320", "F 2.414 -1.869 1.858", "C 1.661 -0.816 -0.511", "Si 2.382 0.904 -0.668", "O -0.992 -0.270 0.295", "O -1.551 0.645 1.288", "O -1.399 2.992 -0.185", "O -2.480 -2.371 0.338", "O -1.172 0.968 -2.021", "H -0.074 0.399 2.154", "H -0.793 -2.637 0.976", "H 2.457 -1.534 -0.777", "H 0.860 -0.918 -1.259", "H 2.848 1.159 -2.058", "H 1.398 1.958 -0.321", "H 3.555 1.066 0.234", "H -1.495 1.527 0.839", "H -0.518 3.379 -0.068", "H -1.317 2.424 -0.990", "H -2.577 -2.707 -0.565", "H -2.011 -1.475 0.244", "H -2.013 0.715 -2.428", "H -1.115 0.431 -1.169"], "intermediate 1": ["O 2.056 -0.654 2.465", "Si 1.567 0.049 1.014", "O 1.699 -0.884 -0.398", "F 3.192 0.618 0.794", "C 0.865 1.792 0.887", "Si 0.635 2.377 -0.870", "O -0.156 -0.529 1.233", "O -0.316 -1.961 1.429", "O -2.493 0.367 0.310", "O -0.295 -2.505 -1.258", "O -2.379 -0.867 -2.119", "H 1.348 -1.153 2.896", "H 2.572 -0.835 -0.811", "H -0.108 1.880 1.395", "H 1.560 2.494 1.378", "H 1.921 2.379 -1.618", "H 0.099 3.766 -0.916", "H -0.316 1.515 -1.620", "H -0.401 -2.289 0.496", "H -3.167 0.007 0.906", "H -1.622 0.054 0.682", "H 0.469 -1.891 -1.139", "H -1.022 -1.948 -1.621", "H -3.192 -1.373 -2.267", "H -2.514 -0.408 -1.250"], "saddle 2": ["O 1.214 -0.381 -1.090", "Si 1.199 0.365 0.384", "O 2.716 0.770 0.950", "F 1.065 -1.023 1.342", "C 1.022 2.316 -0.457", "Si -0.553 2.789 -1.306", "O -0.192 1.118 0.892", "O -1.324 0.157 1.934", "O -0.456 -2.542 -1.308", "O -2.425 -0.925 -0.248", "O 0.653 -3.721 0.988", "H 0.679 -1.211 -1.177", "H 3.153 0.071 1.458", "H 1.369 3.060 0.272", "H 1.835 2.083 -1.166", "H -1.503 3.442 -0.368", "H -1.231 1.613 -1.914", "H -0.323 3.760 -2.420", "H -1.870 0.930 2.151", "H -0.150 -3.100 -0.560", "H -1.213 -2.025 -0.936", "H -2.030 -0.516 0.578", "H -2.475 -0.194 -0.882", "H 0.827 -2.793 1.242", "H 0.011 -4.042 1.640"], "the products' complex": ["O 1.911 -0.780 -0.910", "Si 1.668 -0.011 0.521", "O 1.079 -0.876 1.699", "F 3.166 0.554 0.845", "C 0.960 2.295 -0.767", "Si -0.655 3.214 -1.090", "O 0.749 1.341 0.285", "O -1.536 -0.645 2.000", "O -0.126 -2.521 -1.353", "O -2.178 -0.788 -0.652", "O 0.553 -3.424 1.187", "H 1.192 -1.415 -1.170", "H -0.533 -0.691 1.933", "H 1.759 3.004 -0.486", "H 1.289 1.793 -1.695", "H -1.108 3.911 0.141", "H -1.707 2.246 -1.500", "H -0.460 4.211 -2.174", "H -1.726 0.219 2.394", "H 0.030 -2.980 -0.493", "H -0.892 -1.926 -1.169", "H -1.984 -0.680 0.316", "H -2.014 0.087 -1.037", "H 0.767 -2.473 1.432", "H -0.202 -3.665 1.744"]}, "run_times": ["search by a learned potential (OrbMol-v2) plus a model of solvation (25 atoms): 926 s on 32 vCPUs (AMD EPYC).", "convergence of saddles, with the descents to their ends, by B3LYP-D4 in C-PCM water, in PySCF, 2 runs (25 atoms): 763 to 850 s each on 8 vCPUs (AMD EPYC, Intel Xeon).", "relaxation of the lowest candidates by B3LYP-D4 in C-PCM water, in PySCF, 3 runs (25 atoms): 451 to 644 s each on 8 vCPUs (AMD EPYC, Intel Xeon).", "vibrations by B3LYP-D4 in C-PCM water, in PySCF, 6 runs (14 to 25 atoms): 136 to 975 s each on 16 vCPUs (AMD EPYC, Intel Xeon).", "search by a learned potential (OrbMol-v2) plus a model of solvation, 3 runs (12 to 14 atoms): 39 to 329 s each on 16 vCPUs (AMD EPYC).", "relaxation of the lowest candidates by B3LYP-D4 in C-PCM water, in PySCF, 5 runs (3 to 14 atoms): 17 to 253 s each on 4 vCPUs (AMD EPYC, Intel Xeon).", "vibrations by B3LYP-D4 in C-PCM water, in PySCF, 4 runs (3 to 13 atoms): 7 to 311 s each on 4 vCPUs (AMD EPYC).", "search by a learned potential (OrbMol-v2) plus a model of solvation, 2 runs (3 to 4 atoms): 10 to 60 s each on 4 vCPUs (AMD EPYC).", "def2-TZVPD single points in PySCF, in four functionals in SMD water, and in ωB97M-V also in C-PCM and a vacuum, 10 runs (3 to 25 atoms): 18 to 1,084 s each on 4 vCPUs (AMD EPYC, Intel Xeon)."]}